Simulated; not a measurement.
{"formula": "Rh2O3", "space_group": "R-3c", "property": "the band gap in LAK, TASK, mTASK or HLE17, semilocal stand-ins for a hybrid", "method": {"name": "a meta-GGA made for gaps, starting from the crystal as relaxed in r²SCAN", "program": "VASP 6.6.1", "settings": {"functional": "LAK"}, "run_in": "LAK", "in_general": "Each meta-GGA is self-consistent on the ground state's structure and magnetic order, without spin–orbit coupling. In our tests against measured gaps, mean errors for s–p semiconductors and wide-gap insulators were: TASK +0.1 and −0.5 eV, mTASK +0.4 and +0.5, LAK −0.2 and −2.4, HLE17 −0.3 and −1.7, and r²SCAN −0.6 and −2.5. All were low for oxides with empty d shells, and TASK averaged −0.7 in oxides and fluorides. VASP gives the levels, and our own scripts find the band edges. Any check in GPAW calls Libxc through a wrapper of our own for LAK and HLE17, and makes some of its PAW files afresh."}, "values": {"band_gap_in_LAK_in_eV": 1.24, "excess_of_the_least_direct_gap_over_the_band_gap_in_LAK_in_eV": 0.22}, "structure": {"cell": {"a": 5.139, "c": 13.879}, "sites": [["Rh", "12c", 0, 0, 0.151], ["O", "18e", 0.2998, 0, 0.25]], "relaxed_in": "r²SCAN", "starting_structure": "a calculated one from the Materials Project"}, "notes_on_the_results": {"notes": ["Band gap in LAK, by VASP, on the structure that r²SCAN gave: 1.24 eV, indirect, from Γ to the zone-boundary point k = (0, 0.5, 1). The least direct gap is 1.46 eV, at a point near k = (0, 0.2, 0.29). Here k is in the reciprocal axes of the conventional cell.", "Band gap in r²SCAN itself, by our DFT code in the ground state: 0.98 eV, indirect, from Γ to the zone-boundary point k = (0, 0.5, 1)."]}, "run_times": {"this_calculation": ["VASP, LAK ground state and band-edge search (10 atoms, 6×6×6 k-mesh): 2.8 min on 16 vCPUs (AMD EPYC)."]}}